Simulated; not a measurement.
{"formula": "La2MnFeO6", "space_group": "C2/m", "property": "magnetic ground state among collinear orders", "method": {"name": "r²SCAN+U (U = 1.7 eV on Mn and 2.5 eV on Fe)", "program": "dft", "known_error": "On oxides and halides with a U in our tests, it told rightly whether a magnet has a net moment or is an antiferromagnet in 158 of 184, missed measured ordered moments by 0.3 μB on average, and gave an order to 10 of 11 that really have none. Its competing phases and elements may have used one too. Put on one zero, their energies agreed within 0.13 meV per atom in nine of ten, but about one magnetic run in fifty ended in another state."}, "notes": ["The moments are spins alone, and a site's is that within a sphere whose radius is about 0.4 of its atom's shortest bond.", "A label such as O2 counts that element's sites, in the structure's order.", "In our tests on oxides, the gap in r²SCAN with a U missed measured ones by 0.5 eV on average, and was about as often too wide as too narrow.", "With a U, an order of the d orbitals can distort a crystal far more than it really does."], "caution": "Some of these results are doubtful; see the notes after them.", "values": {"magnetic_order": "antiferromagnetic", "kind_of_order_is_decided_in_this_method": true, "net_moment_μB_per_formula_unit": 0.0, "site_moments_μB": {"Mn": [3.37, -3.37], "Fe": [3.92, -3.92], "O2": [0.08, -0.08], "O1": [0.05, -0.05]}, "list_of_orders_from_another_structure_or_filling": [{"order": "spins opposed in 2/3 of the Fe–Mn pairs at 3.94 Å, 2/3 of the Mn–Mn pairs at 5.53 Å and 2/3 of the Fe–Fe pairs at 5.53 Å", "energy_meV_per_magnetic_atom": -59}, {"order": "the ground state's order (spins opposed in 1/3 of the Fe–Mn pairs at 3.94 Å, 2/3 of the Mn–Mn pairs at 5.53 Å and 2/3 of the Fe–Fe pairs at 5.53 Å)", "energy_meV_per_magnetic_atom": -41}, {"order": "parallel spins", "energy_meV_per_magnetic_atom": 0}, {"order": "Fe opposed to Mn (spins opposed in all of the Fe–Mn pairs at 3.94 Å, none of the Mn–Mn pairs at 5.53 Å and none of the Fe–Fe pairs at 5.53 Å)", "energy_meV_per_magnetic_atom": 7.5}]}, "structure": {"cell": {"a": 9.722, "b": 5.462, "c": 5.528, "beta": 123.5}, "sites": [["La", "4i", 0.2524, 0, 0.7612], ["Mn", "2a", 0, 0, 0], ["Fe", "2d", 0, 0.5, 0.5], ["O", "4i", 0.2619, 0, 0.346], ["O", "8j", 0.0465, 0.2461, 0.8026]], "relaxed_in": "r²SCAN+U (U = 1.7 eV on Mn and 2.5 eV on Fe)", "starting_structure": "a calculated one from the Open Quantum Materials Database"}, "ground_state": {"method": "r²SCAN+U", "program": "dft", "energy_above_hull_meV_per_atom": 21}, "notes_on_the_results": {"notes": ["By their coarse meshes of k-points, the list's energies can be several meV off.", "The runs in the list of orders had another structure, spin state or filling of the orbitals than the ground state, so their energies don't measure the coupling of its spins.", "The crystal's relaxation began in space group R-3 with 10 atoms in the primitive cell, and didn't keep that symmetry.", "Spins are parallel out to 3.89 Å, and opposed in all of the Fe–Mn pairs at 4.05 Å and in none of the Fe–Fe pairs at 5.46 Å. The spins form alternating (100) layers, 4.1 Å apart. The pairs that O bridges at over 140° are Fe–O–Mn at 3.89 Å (158°), all parallel; and Fe–O–Mn at 4.05 Å (154°), all opposed.", "This is the lowest state found from seven collinear starts. The list's distances and energies, per Mn or Fe atom, are from rougher runs with fewer k-points, on the structure to which parallel spins first relaxed. With the two compared states relaxed and with the full k-points, this state lies 72 meV per Mn or Fe atom below parallel spins. The order that is lowest in the list ends 0.7 meV per Mn or Fe atom above this one. The list leaves out further states, from +3.8 up. In the list, the states at −41, 0 and +7.5 are metals.", "Parallel spins gain 106 meV per Mn or Fe atom by a distortion that changes the crystal's symmetry, to which an opposed order led, and the comparison allows for that.", "The electrons with a U may settle in several states, and this is the lowest that a search found in this cell. The orbitals with a U have less symmetry than the starting structure, and the atoms were free to follow."]}}